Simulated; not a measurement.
{"formula": "Sr2Pd2Sn", "space_group": "C2/c", "property": "relaxed structure and formation energy", "method": {"name": "r²SCAN", "program": "dft", "known_error": "On alloys and other crystals with few anions or none in our tests, it missed measured formation enthalpies by 0.05 eV per atom and volumes by 1.5% on average. Its competing phases and elements may have used any of our builds. Put on one zero, their energies agreed within 0.13 meV per atom in nine of ten, but about one magnetic run in fifty ended in another state."}, "notes": ["A learned potential took the relaxation's first steps, and DFT finished it. No distortion of lower symmetry was looked for, except any that an order of spins or orbitals brings, so the crystal may be unstable against one.", "The values with spin–orbit coupling rest on a further run, with no atom moved. All the others leave it out.", "The hull is built from a list of measured and predicted phases of these elements, in the same method. Most of those were relaxed by a learned potential and then loosely by DFT, which in a few left the potential's cell as it was.", "In our tests the cohesive energies of 22 transition metals missed by 0.4 eV per atom on average, and a compound carries its elements' errors in proportion.", "The states at the Fermi level are averaged over about 0.1 eV.", "The formation energy is relative to fcc Sr (ferromagnetic in r²SCAN, unlike the real metal; the moments lower that metal by about 8 meV per Sr atom), fcc Pd (ferromagnetic in r²SCAN, unlike the real metal; the moments lower that metal by about 10 meV per Pd atom) and grey Sn.", "r²SCAN puts grey tin, the reference for Sn, about 0.1 eV per atom too far below white tin, the metal (against the real difference in Mehl et al., arXiv:2010.07168). So a metal's formation energy can be about 0.1 eV too high for each Sn atom, as our fit to measured intermetallics also finds, with a wide scatter. That changes its energy above the hull only where elemental Sn is a competing phase."], "values": {"formation_energy_eV_per_atom": -0.761, "energy_above_hull_meV_per_atom": 26, "cohesive_energy_eV_per_atom": 3.77, "band_gap_eV": 0.0, "states_at_fermi_level_per_eV_per_atom": 0.64, "unenhanced_sommerfeld_coefficient_mJ_per_K2_per_mol_of_atoms": 1.51, "density_g_per_cm3": 6.59, "volume_Å3_per_atom": 25.55, "magnetic_order": "none", "formation_energy_with_spin_orbit_eV_per_atom": -0.758, "band_gap_with_spin_orbit_eV": 0.0, "states_at_fermi_level_with_spin_orbit_per_eV_per_atom": 0.64, "dimensions_of_bonding": 3, "is_polar": false, "nearest_neighbours_Å": {"Pd–Sn": 2.74, "Sr–Pd": 3.18}, "neighbours": {"Sr": "6 Pd at 3.18 to 3.33 Å, 4 Sn at 3.52 to 3.64 Å and 5 Sr at 3.83 to 3.89 Å", "Pd": "2 Sn at 2.74 and 2.78 Å, 2 Pd at 2.82 and 3.15 Å and 6 Sr at 3.18 to 3.33 Å", "Sn": "4 Pd (2 at 2.74 and 2 at 2.78 Å) and 8 Sr at 3.52 to 3.64 Å [distorted icosahedron]"}, "lowest_mixture_of_other_formulas": [{"formula": "Sr3Pd2Sn2", "space_group": "Pbcm", "share_of_atoms": 0.7, "formation_energy_eV_per_atom": -0.81, "structure_is_from": "Alexandria"}, {"formula": "SrPd2", "space_group": "Fd-3m", "share_of_atoms": 0.3, "formation_energy_eV_per_atom": -0.661, "structure_is_from": "the Materials Project"}], "energy_above_that_mixture_meV_per_atom": 4}, "structure": {"cell": {"a": 10.329, "b": 5.981, "c": 8.492, "beta": 103.04}, "sites": [["Sr", "8f", 0.1492, 0.141, 0.1481], ["Pd", "8f", 0.131, 0.367, 0.4983], ["Sn", "4e", 0, 0.6332, 0.25]], "relaxed_in": "r²SCAN", "before_relaxation": {"source": "a calculated one from the Open Quantum Materials Database", "space_group": "C2/c", "cell": {"a": 10.422, "b": 6.022, "c": 8.451, "beta": 103.04}, "sites": [["Sr", "8f", 0.1491, 0.1404, 0.1487], ["Pd", "8f", 0.1321, 0.3657, 0.4978], ["Sn", "4e", 0, 0.6359, 0.25]]}}, "notes_on_the_results": {"notes": ["The crystal lies 26 meV per atom above another structure of this formula, one from our own calculations in space group Fdd2. That structure has a formation energy of −0.787 eV per atom and 25.9 Å³ per atom, and is listed with 10 atoms in its primitive cell. On its own mesh of k-points, that structure's gap is zero in r²SCAN.", "The relaxed crystal is itself among the listed phases, one from OQMD.", "No lower state came from starting with parallel or opposed spins."]}, "run_times": {"relaxation_and_ground_state": ["The learned potential PET-MAD, first guess at the structure, which DFT may not use (10 atoms): 17 s on 4 vCPUs (Intel Xeon).", "r²SCAN single point, 3 runs (10 atoms): from 14 s (48 k-points, spin-polarised) to 15 s (147 k-points, light settings) on 4 vCPUs (AMD EPYC), summing to 43 s.", "r²SCAN single point, 9 runs: from 8 s (10 atoms, 147 k-points, spin-polarised, light settings) to 18 s (20 atoms, 72 k-points, spin-polarised, light settings) on 16 vCPUs (AMD EPYC), summing to 2.0 min.", "r²SCAN relaxation (10 atoms, 180 k-points, 5 steps): 16 s on 16 vCPUs (AMD EPYC).", "r²SCAN single point with band energies (10 atoms, 192 k-points, bands at 252 k-points): 31 s on 16 vCPUs (AMD EPYC).", "r²SCAN single point with density of states (10 atoms, 75 k-points, 600-point k-mesh for the density of states): 16 s on 16 vCPUs (AMD EPYC).", "r²SCAN+SOC single point with density of states (10 atoms, 75 k-points, 600-point k-mesh for the density of states): 45 s on 16 vCPUs (AMD EPYC).", "Together these used 64 vCPU-minutes."]}}